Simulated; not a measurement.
{"formula": "CaAl2Te4", "space_group": "P4/nbm", "property": "large polarons", "method": {"name": "r²SCAN+rVV10, by Fröhlich's model and Feynman's solution of it, from the band masses, the Born charges and the vibrations at Γ, with the response to a field in r²SCAN", "program": "dft", "known_error": "In our tests on six simple semiconductors and halides, the electrons' coupling lay within 20% of the value that follows from measurements in five (listed by Devreese, arXiv:cond-mat/0004497) and was half of it in CuCl (whose measured phonon we took from memory), and holes, edges of d or f bands and compounds of Pb, Bi or Po weren't tested."}, "notes": ["Spin–orbit coupling is left out. Where an edge is made of the levels of Te, other than s levels, it can change that carrier's mass severalfold, and the other values change with the mass.", "Masses are in electron masses, at the polar phonons' energy from each band edge, and α is the Fröhlich coupling. The model leaves out short-range forces, which can trap a carrier whatever its α.", "Here k is in the reciprocal vectors of the cell that is given.", "The remaining notes are on the crystal's structure and ground state.", "The gap in r²SCAN+rVV10 is typically 20 to 30% too narrow, by our tests.", "With spin–orbit coupling a gap in r²SCAN+rVV10 is usually too narrow, so it needn't be nearer the real one than the gap without."], "structure": {"origin_choice": 2, "cell": {"a": 8.08, "c": 6.703}, "sites": [["Ca", "2a", 0.25, 0.25, 0], ["Al", "2c", 0.75, 0.25, 0], ["Al", "2d", 0.75, 0.25, 0.5], ["Te", "8m", 0.0725, 0.9275, 0.2474]], "relaxed_in": "r²SCAN+rVV10", "starting_structure": "a calculated one, made by putting other elements into a structure from the Materials Project or the Crystallography Open Database and relaxing it with the learned potential PET-OMat"}, "values": {"electron_frohlich_coupling": 0.751, "electron_polaron_binding_meV": 19, "electron_polaron_mass_m_e": 0.31, "hole_frohlich_coupling": 1.03, "hole_polaron_binding_meV": 27, "hole_polaron_mass_m_e": 0.62, "mean_longitudinal_polar_phonon_meV": 25}, "ground_state": {"method": "r²SCAN+rVV10", "program": "dft", "energy_above_hull_meV_per_atom": 7, "magnetic_order": "none"}, "notes_on_the_results": {"notes": ["ε∞ is 7.15 and ε₀ is 12.3, and 1/ε∞ − 1/ε₀, as a mean over directions, is 0.0593. The longitudinal polar modes that screen most lie between 17 and 41 meV.", "Electrons, at Γ: the conductivity mass is 0.28, and α uses ⟨√m⟩² = 0.28. Summed over the polar modes, α is 0.75, and with a mean phonon of 25 meV the length √(ħ/2mω) is 23.4 Å. The polaron is bound by 19.0 meV, and its mass is 0.31. Another valley at Z, 0.13 eV further from the gap, is left out.", "Holes, at a point near k = (0.25, 0.25, 0): the conductivity mass is 0.50, and α uses ⟨√m⟩² = 0.55. Summed over the polar modes, α is 1.03, and with a mean phonon of 25 meV the length √(ħ/2mω) is 16.5 Å. The polaron is bound by 26.5 meV, and its mass is 0.62. With the band's anisotropy, the coupling is taken to add to the polaron's mass as α = 1.21 would in a round band. By direction and band, the masses run from about 0.27 to 1.0 or more, so one mass stands for them only roughly."]}, "run_times": {"this_property": ["r²SCAN+rVV10 finite-difference Γ-point phonons with their ground state (14 atoms, 36 k-points): 48 s on 16 vCPUs (AMD EPYC).", "r²SCAN DFPT permittivity and Born charges with their ground state (14 atoms, 36 k-points, further k-points of its own for the field's response): 37 s on 16 vCPUs (AMD EPYC).", "r²SCAN+rVV10 single point with band energies, 2 runs (14 atoms, 24 k-points): 12 s (bands at 49 k-points) and 18 s (bands at 91 k-points) on 16 vCPUs (AMD EPYC).", "r²SCAN+rVV10 single point with band energies, 3 runs (14 atoms, 24 k-points, bands at 5 k-points): 11 to 14 s each on 4 vCPUs (AMD EPYC), summing to 37 s.", "Together these used 33 vCPU-minutes."]}}